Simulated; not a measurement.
{"formula": "Tl2UPuSe4", "space_group": "P2/m", "property": "band gap", "method": {"name": "HSE06, without phonons or spin–orbit coupling", "program": "dft", "known_error": "We have no test on such magnets, and in our tests on four magnetic dioxides of actinides HSE06 missed the measured gap by 0.3 eV on average."}, "notes": ["Whether the gap is direct is judged in the zone of the magnetic cell, which is 4 times as large as the crystal's primitive cell and folds its bands.", "Spin–orbit coupling, which is left out, may narrow this gap.", "In our tests on 202 insulators with thallium, it took 0.15 eV off the gap in the median, and up to 1.0.", "HSE06 with spin–orbit coupling isn't set up here for magnets.", "The remaining notes are on the crystal's structure and ground state.", "A partly filled 5f shell has several states in r²SCAN, and a calculation can end in one that is up to 0.1 eV per atom above the lowest, with another gap and another ranking of the magnetic orders.", "The ground state's moments on uranium and plutonium are the spins alone, without the orbital moments that spin–orbit coupling brings. The real moments on uranium and plutonium, and their order, may be quite different, or they may vanish.", "r²SCAN puts the filled 5f levels of uranium and plutonium too high and the empty ones too low, so the real gap may be much wider than r²SCAN's.", "The ground state's band edges weren't searched for again with spin–orbit coupling, so its gap with that may be too wide. The ground state's two gaps alone don't show whether spin–orbit coupling has inverted the bands.", "r²SCAN+rVV10 can choose the wrong magnetic order, or give one to a crystal that really has none."], "caution": "The crystal's structure or ground state is in some doubt; see the notes after the results.", "structure": {"cell": {"a": 7.379, "b": 4.248, "c": 8.045, "beta": 107.83}, "sites": [["Tl", "1a", 0, 0, 0], ["Tl", "1e", 0.5, 0.5, 0], ["U", "1f", 0, 0.5, 0.5], ["Pu", "1g", 0.5, 0, 0.5], ["Se", "2m", 0.2358, 0, 0.7101], ["Se", "2n", 0.2626, 0.5, 0.2903]], "relaxed_in": "r²SCAN+rVV10", "starting_structure": "a calculated one from the Alexandria database"}, "values": {"band_gap_eV": 1.26, "gap_type": "indirect", "least_direct_gap_eV": 1.37, "band_gap_with_spin_orbit_eV": null}, "ground_state": {"method": "r²SCAN+rVV10", "program": "dft", "energy_above_hull_meV_per_atom": 2, "band_gap_eV": 0.12, "band_gap_with_spin_orbit_eV": 0.17, "magnetic_order": "antiferromagnetic", "kind_of_order_is_decided_in_this_method": false}, "notes_on_the_results": {"notes": ["The remaining notes are on the crystal's structure and ground state.", "In its magnetic order, a distortion strains the crystal by up to 0.4%, which is averaged out in the structure that is given."]}, "run_times": {"this_property": ["HSE06 single point with band energies, with its SCF unconverged, 2 runs (32 atoms, 4 k-points, bands at 6 k-points, spin-polarised): 6.1 to 7.7 min each on 32 vCPUs (Intel Xeon).", "PBEsol+U single point, with its SCF unconverged, 2 runs (32 atoms, 4 k-points, spin-polarised): 6.4 to 8.6 min each on 4 vCPUs (Intel Xeon).", "PBEsol+U single point (32 atoms, 4 k-points, spin-polarised): 8.7 min on 16 vCPUs (Intel Xeon).", "PBEsol+U single point (32 atoms, 4 k-points, spin-polarised): 90 s on 4 vCPUs (Intel Xeon).", "PBEsol+U search for the lowest filling of the orbitals (32 atoms, 4 k-points, spin-polarised, light settings): 11 min on 16 vCPUs (Intel Xeon).", "HSE06 single point with band energies (32 atoms, 4 k-points, bands at 6 k-points, spin-polarised): 1.9 h on 32 vCPUs (Intel Xeon).", "Together these used 74 vCPU-hours."]}}